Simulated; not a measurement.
{"formula": "Ca2CuO3", "space_group": "Immm", "property": "relaxed structure and ground state", "method": {"name": "AM05", "program": "VASP 6.6.1", "in_general": "The crystal is relaxed with density functional theory in VASP, a plane-wave PAW code, using AM05, a GGA functional, with spin. DFT starts from a learned potential's guess (PET-MAD or PET-OMat) where that lies near the starting structure, and from the starting structure too where the guess goes far. A few collinear magnetic orders are tried wherever a moment survives, and the relaxation keeps the starting symmetry unless such an order lowers it. All this is at 0 K, for perfectly ordered crystals, without zero-point energy, spin–orbit coupling, a Hubbard U or long-range dispersion forces. VASP gives the energies, forces and stresses, and our own optimiser moves the atoms and the cell, with the stress corrected for the finite cutoff."}, "values": {"volume_Å3_per_atom": 12.29, "density_g_per_cm3": 4.32, "band_gap_eV": 0.0, "magnetic_order": "none"}, "structure": {"cell": {"a": 3.243, "b": 3.784, "c": 12.023}, "sites": [["Ca", "4i", 0, 0, 0.3511], ["Cu", "2a", 0, 0, 0], ["O", "2d", 0.5, 0, 0.5], ["O", "4i", 0, 0, 0.1604]], "relaxed_in": "AM05", "starting_structure": "a measured one from the Crystallography Open Database", "before_relaxation": {"space_group": "Immm", "cell": {"a": 3.259, "b": 3.779, "c": 12.239}, "sites": [["Ca", "4i", 0, 0, 0.35], ["Cu", "2a", 0, 0, 0], ["O", "2d", 0.5, 0, 0.5], ["O", "4i", 0, 0, 0.16]]}}, "measured": ["Measured at an unlisted temperature: a = 3.259 Å, b = 3.779 Å and c = 12.239 Å (Teske and Müller-Buschbaum, Zeitschrift für anorganische und allgemeine Chemie, 1971; COD 2002257). The relaxed volume is 2.1% smaller. In the measured cell, the relaxed fractional coordinates put every atom within 0.02 Å of its measured place."], "notes_on_the_results": {"notes": ["Relaxed Ca₂CuO₃: space group Immm, 6 atoms in the primitive cell, 12.29 Å³ per atom, 4.32 g/cm³", "Neighbours: Ca has 7 O (1 at 2.29, 2 at 2.42 and 4 at 2.50 Å). Cu has 4 O (2 at 1.89 and 2 at 1.93 Å) [CuO₄ square]. O1 has 2 Cu at 1.89 Å (180° apart) and 4 Ca at 2.42 Å. O2 has 1 Cu at 1.93 Å and 5 Ca (1 at 2.29 and 4 at 2.50 Å). The shortest Ca–Cu distance is 3.07 Å, Ca–Ca 3.24 Å and Cu–Cu 3.24 Å.", "Elemental O couldn't be calculated in AM05, so there is no formation energy.", "Magnetism: no moments.", "No state is clearly lower than this one, of those found from six collinear starts. On the structure relaxed from parallel spins, rougher runs with fewer k-points give the states these energies in meV per Cu, by the share of Cu–Cu pairs that are opposed: all at 3.24 Å and all at 3.78 Å (0.2 μB on Cu), −9.9; none at 3.24 Å and all at 3.78 Å (0.2 μB on Cu), −4.0; no moments, 0. With each relaxed and with the full k-points, the lowest of them lies 2.2 meV per Cu below this state, which is too little to count.", "Band gap (AM05): none, so it is a metal. The density of states at the Fermi level, averaged over about 0.1 eV, is 0.11 per eV per atom."]}, "run_times": {"this_calculation": ["VASP, AM05 single point, 12 runs: from 14 s (6 atoms, 240 k-points, light settings) to 4.1 min (12 atoms, 400 k-points, spin-polarised) on 16 vCPUs, summing to 12 min.", "The learned potential PET-OMat, finite-difference Hessian to precondition DFT's relaxation (6 atoms): 9 s on 4 vCPUs (AMD EPYC).", "VASP, AM05 relaxation (6 atoms, 243 k-points, 3 steps): 59 s on 16 vCPUs (AMD EPYC).", "VASP, AM05 single point with band energies (6 atoms, 576 k-points, bands at 266 k-points): 39 s on 16 vCPUs (AMD EPYC).", "Together these used 3.7 vCPU-hours."]}}